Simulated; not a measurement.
{"material": "Al(001) on ZrO₂(001) (baddeleyite structure)", "family": "metal films on ceramics with which they would react", "design": {"metal": "Al(001)", "substrate": "ZrO2(001)"}, "interface": "Al(001) on ZrO₂(001) (baddeleyite structure)", "metal_structure": "fcc", "model": "A clean film on a clean face, at 0 K. It is strained to a common cell with at least six of its atoms to a layer, and never to a smaller one or a multiple of that, even where the two lattices match, so it usually meets the face at many different sites. The work of adhesion is the work to part them, or twice the metal's surface energy if that is less. The contact angle follows from it by the Young–Dupré equation.", "method": "r²SCAN+rVV10 with PAW at 450 eV, in the DFT code. The learned potential PET-MAD searched for the face's reconstruction and the film's placing, and DFT relaxed the lowest that it found, with the ceramic's lower half held and the film's outer layers rigid. There is no dipole correction. Each material's crystal and surface energy, and an insulator's band edges, were calculated once beforehand, and aren't among this design's timed runs.", "check_against_measurements": {"summary": "This method failed its check. On 45 pairs that would react, changes in the work of adhesion were 1.3 J/m² from those of liquid drops, mostly read at second hand, where 0.45 was allowed and predicting none gives 0.94. Under half of the large changes had the right sign. The drops' works were divided by 0.78, for temperature. A real drop lies on the products of its reaction, while this film lies on the unreacted crystal. The angle was not scored, and the height and any barrier are unchecked.", "properties": {}}, "warnings": ["A barrier below about 1 eV may be no barrier at all, since r²SCAN's Fermi level stops near its own conduction edge, which lies up to 0.8 eV below HSE06's."], "caution": "Some of these results are doubtful; see the notes after them.", "work_of_adhesion_J_per_m2": 1.31, "work_to_part_J_per_m2": 1.31, "work_to_part_before_sides_relax_J_per_m2": 2.02, "work_to_part_by_PET_MAD_J_per_m2": 1.14, "given_back_as_sides_relax_J_per_m2": {"film": 0.32, "ceramic": 0.4}, "contact_angle_degrees": 85, "metal_surface_energy_J_per_m2": 1.2, "ceramic_surface_energy_mean_of_both_faces_J_per_m2": 1.85, "first_layer_above_highest_ceramic_atom_angstrom": 1.51, "first_layer_to_nearest_ceramic_atom": {"Al–O": {"least_angstrom": 1.81, "mean_angstrom": 2.34, "film_atoms": 13, "film_atoms_near_the_least": 8, "near_means_within_angstrom": 0.35}, "Al–Zr": {"least_angstrom": 2.9, "mean_angstrom": 3.12, "film_atoms": 13, "film_atoms_near_the_least": 11, "near_means_within_angstrom": 0.35}}, "in_the_top_angstrom_of_a_cell_of_the_bare_face": "2 O and 1 Zr", "area_angstrom2": 107.4, "film_principal_strains": [0.0289, 0.0089], "angle_as_laid_between_film_shortest_in_plane_bond_and_face_shortest_repeat_degrees": 34.2, "k_mesh": [3, 3, 1], "electron_barrier_with_HSE06_edges_eV": 0.83, "ceramic_HSE06_gap_on_its_mesh_eV": 5.23, "barrier_range_over_the_middle_atoms_eV": 0.54, "barrier_definition": "The bulk's HSE06 conduction edge, lined up on the electrostatic potential at the slab's middle atoms, less the slab's r²SCAN+rVV10 Fermi level. The range is the span of those atoms' line-ups. That span is between single sites of a thin, relaxed slab, and isn't the mean's error. In 173 test designs the innermost atoms alone moved the mean by at most about 0.25 eV.", "bulk_HSE06_and_r2SCAN_edges_seconds_on_16_CPUs": 103, "crystals": ["ZrO₂ is indexed in P21/c, with a = 5.131 Å, b = 5.232 Å, c = 5.290 Å, β = 99.2°, as DFT relaxed it."], "structure_relaxed_by_PET_MAD": {"cell_angstrom": [[10.261, 0.0, 0.0], [0.0, 10.465, 0.0], [0.0, 0.0, 28.88]], "elements": ["O", "O", "O", "O", "O", "O", "O", "O", "Zr", "Zr", "Zr", "Zr", "Zr", "Zr", "Zr", "Zr", "O", "O", "O", "O", "O", "O", "O", "O", "O", "O", "O", "O", "O", "O", "O", "O", "Zr", "Zr", "Zr", "Zr", "Zr", "Zr", "Zr", "Zr", "O", "O", "O", "O", "O", "O", "O", "O", "O", "O", "O", "O", "O", "O", "O", "O", "Zr", "Zr", "Zr", "Zr", "Zr", "Zr", "Zr", "Zr", "O", "O", "O", "O", "O", "O", "O", "O", "O", "O", "O", "O", "O", "O", "O", "O", "Zr", "Zr", "Zr", "Zr", "Zr", "Zr", "Zr", "Zr", "O", "O", "O", "O", "O", "O", "O", "O", "Al", "Al", "Al", "Al", "Al", "Al", "Al", "Al", "Al", "Al", "Al", "Al", "Al", "Al", "Al", "Al", "Al", "Al", "Al", "Al", "Al", "Al", "Al", "Al", "Al", "Al", "Al", "Al", "Al", "Al", "Al", "Al", "Al", "Al", "Al", "Al", "Al", "Al", "Al", "Al", "Al", "Al", "Al", "Al", "Al", "Al", "Al", "Al", "Al", "Al", "Al", "Al"], "positions_angstrom": [[1.502, 1.522, 5.5], [1.502, 6.755, 5.5], [6.633, 1.522, 5.5], [6.633, 6.755, 5.5], [3.831, 4.196, 5.853], [3.831, 9.428, 5.853], [8.961, 4.196, 5.853], [8.961, 9.428, 5.853], [0.28, 0.241, 6.418], [0.28, 5.473, 6.418], [5.411, 0.241, 6.418], [5.411, 5.473, 6.418], [2.656, 2.786, 6.655], [2.656, 8.018, 6.655], [7.787, 2.786, 6.655], [7.787, 8.018, 6.655], [4.166, 1.551, 7.164], [4.166, 6.784, 7.164], [9.296, 1.551, 7.164], [9.296, 6.784, 7.164], [1.073, 3.913, 7.59], [1.073, 9.145, 7.59], [6.204, 3.913, 7.59], [6.204, 9.145, 7.59], [1.43, 1.223, 8.071], [1.43, 6.456, 8.071], [6.561, 1.223, 8.071], [6.561, 6.456, 8.071], [3.413, 3.55, 8.598], [3.413, 8.782, 8.598], [8.543, 3.55, 8.598], [8.543, 8.782, 8.598], [5.085, 2.394, 9.004], [5.085, 7.626, 9.004], [10.216, 2.394, 9.004], [10.216, 7.626, 9.004], [2.214, 4.996, 9.369], [2.214, 10.229, 9.369], [7.345, 4.996, 9.369], [7.345, 10.229, 9.369], [3.872, 0.945, 9.763], [3.872, 6.177, 9.763], [9.002, 0.945, 9.763], [9.002, 6.177, 9.763], [0.624, 3.881, 10.402], [0.624, 9.114, 10.402], [5.754, 3.881, 10.402], [5.754, 9.114, 10.402], [1.095, 1.331, 10.737], [1.078, 6.561, 10.729], [6.222, 1.331, 10.73], [6.223, 6.563, 10.721], [2.988, 4.296, 11.287], [2.974, 9.528, 11.31], [8.122, 4.269, 11.258], [8.129, 9.502, 11.272], [4.636, 0.245, 11.646], [4.655, 5.454, 11.635], [9.769, 0.237, 11.643], [9.786, 5.423, 11.637], [1.802, 2.838, 12.036], [1.734, 8.078, 12.017], [6.891, 2.843, 12.019], [6.898, 8.081, 12.033], [3.512, 1.731, 12.439], [3.418, 6.893, 12.434], [8.586, 1.705, 12.426], [8.541, 6.831, 12.5], [0.288, 3.955, 12.99], [0.194, 9.177, 13.017], [5.37, 3.962, 13.028], [5.334, 9.216, 13.026], [0.673, 1.291, 13.434], [0.687, 6.533, 13.439], [5.828, 1.306, 13.456], [5.793, 6.548, 13.381], [2.654, 3.606, 13.974], [2.525, 8.779, 13.957], [7.814, 3.708, 13.871], [7.747, 8.856, 13.881], [4.269, 2.457, 14.382], [4.204, 7.713, 14.228], [9.397, 2.48, 14.278], [9.337, 7.645, 14.307], [1.483, 5.073, 14.681], [1.296, 10.215, 14.679], [6.592, 5.051, 14.591], [6.541, 10.255, 14.657], [3.048, 0.876, 14.949], [3.406, 6.093, 15.202], [8.235, 0.917, 15.034], [7.989, 6.446, 15.324], [5.408, 3.763, 15.657], [5.453, 8.66, 15.606], [-0.051, 3.998, 15.497], [-0.268, 9.139, 15.599], [18.419, 1.354, 16.836], [12.636, 3.505, 17.531], [9.353, 3.767, 17.096], [16.426, 4.023, 17.332], [13.62, 6.065, 17.068], [10.932, 6.538, 17.16], [9.65, 9.082, 17.408], [18.25, 6.221, 17.159], [15.476, 8.56, 17.396], [12.625, 8.738, 17.308], [10.805, 1.264, 17.431], [15.867, 11.525, 17.221], [13.339, 0.847, 16.793], [8.954, 0.599, 19.381], [12.947, 1.483, 19.475], [10.58, 3.106, 19.424], [16.913, 2.253, 19.378], [14.558, 3.922, 19.39], [12.124, 5.503, 19.442], [9.751, 7.076, 19.459], [18.465, 4.646, 19.46], [16.064, 6.278, 19.005], [13.762, 7.887, 19.516], [11.377, 9.552, 19.49], [17.691, 8.597, 19.128], [15.339, 10.31, 19.489], [18.86, 2.67, 21.385], [12.546, 3.475, 21.385], [10.178, 5.085, 21.385], [16.492, 4.28, 21.385], [14.124, 5.89, 21.385], [11.756, 7.5, 21.385], [9.388, 9.11, 21.385], [18.071, 6.695, 21.385], [15.703, 8.305, 21.385], [13.335, 9.915, 21.385], [10.967, 1.06, 21.385], [17.282, 10.72, 21.385], [14.914, 1.865, 21.385], [8.994, 0.657, 23.38], [12.94, 1.462, 23.38], [10.572, 3.072, 23.38], [16.887, 2.267, 23.38], [14.519, 3.877, 23.38], [12.151, 5.487, 23.38], [9.783, 7.097, 23.38], [18.466, 4.682, 23.38], [16.098, 6.292, 23.38], [13.73, 7.902, 23.38], [11.362, 9.512, 23.38], [17.676, 8.707, 23.38], [15.308, 10.317, 23.38]]}, "structure_relaxed_by_DFT": {"cell_angstrom": [[10.261, 0.0, 0.0], [0.0, 10.465, 0.0], [0.0, 0.0, 28.88]], "elements": ["O", "O", "O", "O", "O", "O", "O", "O", "Zr", "Zr", "Zr", "Zr", "Zr", "Zr", "Zr", "Zr", "O", "O", "O", "O", "O", "O", "O", "O", "O", "O", "O", "O", "O", "O", "O", "O", "Zr", "Zr", "Zr", "Zr", "Zr", "Zr", "Zr", "Zr", "O", "O", "O", "O", "O", "O", "O", "O", "O", "O", "O", "O", "O", "O", "O", "O", "Zr", "Zr", "Zr", "Zr", "Zr", "Zr", "Zr", "Zr", "O", "O", "O", "O", "O", "O", "O", "O", "O", "O", "O", "O", "O", "O", "O", "O", "Zr", "Zr", "Zr", "Zr", "Zr", "Zr", "Zr", "Zr", "O", "O", "O", "O", "O", "O", "O", "O", "Al", "Al", "Al", "Al", "Al", "Al", "Al", "Al", "Al", "Al", "Al", "Al", "Al", "Al", "Al", "Al", "Al", "Al", "Al", "Al", "Al", "Al", "Al", "Al", "Al", "Al", "Al", "Al", "Al", "Al", "Al", "Al", "Al", "Al", "Al", "Al", "Al", "Al", "Al", "Al", "Al", "Al", "Al", "Al", "Al", "Al", "Al", "Al", "Al", "Al", "Al", "Al"], "positions_angstrom": [[1.502, 1.522, 5.5], [1.502, 6.755, 5.5], [6.633, 1.522, 5.5], [6.633, 6.755, 5.5], [3.831, 4.196, 5.853], [3.831, 9.428, 5.853], [8.961, 4.196, 5.853], [8.961, 9.428, 5.853], [0.28, 0.241, 6.418], [0.28, 5.473, 6.418], [5.411, 0.241, 6.418], [5.411, 5.473, 6.418], [2.656, 2.786, 6.655], [2.656, 8.018, 6.655], [7.787, 2.786, 6.655], [7.787, 8.018, 6.655], [4.166, 1.551, 7.164], [4.166, 6.784, 7.164], [9.296, 1.551, 7.164], [9.296, 6.784, 7.164], [1.073, 3.913, 7.59], [1.073, 9.145, 7.59], [6.204, 3.913, 7.59], [6.204, 9.145, 7.59], [1.43, 1.223, 8.071], [1.43, 6.456, 8.071], [6.561, 1.223, 8.071], [6.561, 6.456, 8.071], [3.413, 3.55, 8.598], [3.413, 8.782, 8.598], [8.543, 3.55, 8.598], [8.543, 8.782, 8.598], [5.085, 2.394, 9.004], [5.085, 7.626, 9.004], [10.216, 2.394, 9.004], [10.216, 7.626, 9.004], [2.214, 4.996, 9.369], [2.214, 10.229, 9.369], [7.345, 4.996, 9.369], [7.345, 10.229, 9.369], [3.872, 0.945, 9.763], [3.872, 6.177, 9.763], [9.002, 0.945, 9.763], [9.002, 6.177, 9.763], [0.624, 3.881, 10.402], [0.624, 9.114, 10.402], [5.754, 3.881, 10.402], [5.754, 9.114, 10.402], [1.085, 1.329, 10.698], [1.072, 6.562, 10.698], [6.218, 1.335, 10.697], [6.213, 6.564, 10.702], [2.992, 4.302, 11.252], [2.985, 9.526, 11.268], [8.135, 4.262, 11.217], [8.134, 9.492, 11.234], [4.64, 0.253, 11.662], [4.646, 5.476, 11.671], [9.763, 0.242, 11.662], [9.787, 5.429, 11.659], [1.813, 2.831, 12.031], [1.757, 8.076, 12.026], [6.892, 2.857, 12.031], [6.896, 8.081, 12.055], [3.508, 1.728, 12.4], [3.416, 6.901, 12.443], [8.563, 1.689, 12.412], [8.519, 6.807, 12.499], [0.306, 3.974, 12.962], [0.213, 9.195, 12.995], [5.38, 4.004, 13.01], [5.344, 9.243, 13.014], [0.657, 1.309, 13.386], [0.686, 6.551, 13.403], [5.826, 1.349, 13.42], [5.783, 6.598, 13.385], [2.669, 3.602, 13.893], [2.557, 8.821, 13.896], [7.838, 3.752, 13.804], [7.789, 8.898, 13.823], [4.281, 2.496, 14.395], [4.2, 7.752, 14.31], [9.41, 2.514, 14.289], [9.373, 7.671, 14.301], [1.53, 5.06, 14.647], [1.317, 10.246, 14.653], [6.628, 5.093, 14.584], [6.579, 10.284, 14.609], [3.04, 0.915, 14.915], [3.416, 6.046, 15.132], [8.223, 0.963, 15.028], [7.982, 6.538, 15.304], [5.451, 3.781, 15.636], [5.552, 8.727, 15.588], [-0.071, 4.059, 15.466], [-0.265, 9.174, 15.591], [18.401, 1.441, 16.8], [12.591, 3.579, 17.407], [9.286, 3.858, 17.021], [16.574, 4.018, 17.264], [13.711, 6.113, 16.993], [10.969, 6.52, 17.11], [9.693, 9.068, 17.377], [18.22, 6.329, 17.127], [15.478, 8.441, 17.339], [12.7, 8.721, 17.19], [10.823, 1.329, 17.344], [15.87, 11.574, 17.19], [13.362, 0.867, 16.734], [8.994, 0.599, 19.253], [12.937, 1.526, 19.339], [10.565, 3.131, 19.32], [16.916, 2.26, 19.309], [14.535, 3.948, 19.238], [12.126, 5.534, 19.333], [9.754, 7.07, 19.345], [18.437, 4.654, 19.342], [16.07, 6.244, 18.976], [13.742, 7.893, 19.416], [11.418, 9.565, 19.364], [17.682, 8.61, 19.042], [15.298, 10.291, 19.352], [18.854, 2.673, 21.252], [12.54, 3.478, 21.252], [10.172, 5.088, 21.252], [16.486, 4.283, 21.252], [14.118, 5.893, 21.252], [11.75, 7.503, 21.252], [9.382, 9.113, 21.252], [18.065, 6.698, 21.252], [15.697, 8.308, 21.252], [13.329, 9.918, 21.252], [10.961, 1.064, 21.252], [17.276, 10.723, 21.252], [14.908, 1.868, 21.252], [8.988, 0.661, 23.247], [12.934, 1.466, 23.247], [10.566, 3.076, 23.247], [16.881, 2.271, 23.247], [14.513, 3.881, 23.247], [12.145, 5.491, 23.247], [9.777, 7.101, 23.247], [18.46, 4.686, 23.247], [16.092, 6.296, 23.247], [13.724, 7.906, 23.247], [11.356, 9.516, 23.247], [17.67, 8.711, 23.247], [15.302, 10.321, 23.247]]}, "notes_on_the_results": {"warnings": ["The first layer's atoms have moved sideways against one another by 0.9 Å in rms, so that layer has turned or rearranged under the rest of the film, and the results are for that structure. In PET-MAD this placing takes 1.14 J/m² to part, against a median of 1.01 for all 16.", "Relaxed from where they part, the two sides would give 1.47 J/m². The work to part is less, since a side lies lower when it's relaxed as it was first made.", "By PET-MAD's energies of known phases, these two would react, by 0.25 eV an atom. This is their contact before any new phase has grown."]}, "run_times": ["search of a film's placings with PET-MAD (148 atoms): 114 s on 16 vCPUs (Intel Xeon).", "r²SCAN+rVV10 relaxation of a slab, 5 runs (52 to 148 atoms): 52 to 597 s each on 16 vCPUs (Intel Xeon).", "r²SCAN+rVV10 levels of a slab (148 atoms): 88 s on 16 vCPUs (Intel Xeon)."]}